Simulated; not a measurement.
{"material": "amorphous Si₅₈Ge₃₃B₉ oxide", "family": "silicate glasses and oxynitrides", "design": {"base": "Si", "second": "Ge", "second_percent": 33, "third": "B", "third_percent": 9, "fourth": null, "fourth_percent": 0, "nitrogen": 0}, "nominal_atomic_percent": {"B": 3.05, "Ge": 11.17, "O": 66.16, "Si": 19.63}, "method": "One cell of this glass, which learned potentials quenched from the melt and DFT then relaxed. One cell's values scatter about the glass's. Springs kept the hot anions from pairing. So fast a quench leaves more disorder than a real glass has, and the composition may really crystallise or unmix. VASP then calculated the cells in r²SCAN+rVV10 at one k-point, without spin. A cell counts as relaxed if no force is over 0.15 eV/Å. A learned potential proposes how the ions follow a strain or a field, and directions in which it slides are pinned. That can leave one cell's modulus a fifth too high. The moduli are Voigt's averages, an upper bound. Neighbours are counted within 1.32 times the cation's usual distance to its three nearest anions, and their means are over the cations. The mean bond length averages each kind of bond's median. The formation energy is from the elements' crystals and molecules, whose runs had their own cutoff and k-meshes, with no correction. The electrons' responses are plain r²SCAN's. The spectrum is of independent electrons on a finer mesh, with the empty bands raised by HSE06's shift. Tauc's line is fitted where α is 30,000 to 200,000 per cm, and no gap is given where it ends well below the cells' lowest transitions. The index is at 633 nm, from ε∞ in a finite field, with that spectrum's dispersion.", "check_against_measurements": {"summary": "Against measurements on dense films and bulk glasses of oxides and oxynitrides, this method's mean error, and its root-mean-square error in a change, were: density 1% low and 5% (45 cases); Young's modulus 18% low and 21% (29 cases); index 1% high and 3% (34 cases); dielectric constant κ 3% low and 37% (76 cases); Tauc gap 13% low and 23% (31 cases, and 1 with no value). Over amorphous materials of all sorts, they were 1% high and 2% for 50 bond lengths, and 1% high and 13% for 53 coordination numbers. No formation energy or thermal conductivity was compared.", "properties": {"density": {"bar": "met", "least_change_taken_as_resolved": "12%"}, "Young's modulus": {"bar": "missed, with an error in a change of 21% (23% among films), against a bar of 11% and 64% for predicting no change", "least_change_taken_as_resolved": "26%"}, "refractive index": {"bar": "missed, with an error in a change of 4.1% among films, against a bar of 3.5% and 19% for predicting no change", "least_change_taken_as_resolved": "7%"}, "dielectric constant κ": {"bar": "missed, with an error in a change of 37% (45% among films), against a bar of 15% and 90% for predicting no change", "least_change_taken_as_resolved": "57%"}, "Tauc gap": {"bar": "missed, with an error in a change of 23%, against a bar of 9% and 39% for predicting no change", "least_change_taken_as_resolved": "26%"}, "mean bond length": {"bar": "missed, with an error in a change of 2.7% among films, against a bar of 2% and 22% for predicting no change", "least_change_taken_as_resolved": "4%"}, "mean coordination number": {"bar": "missed, with an error in a change of 13% (15% among films), against a bar of 10% and 69% for predicting no change", "least_change_taken_as_resolved": "17%"}}}, "atoms_in_the_cell": {"B": 2, "Ge": 12, "O": 67, "Si": 20}, "density_g_per_cm3": 2.673, "youngs_modulus_gpa": 49.728, "mean_coordination": 4.0, "mean_bond_length_angstrom": 1.657, "formation_energy_ev_per_atom": -2.487, "static_dielectric_constant": 4.204, "refractive_index": 1.508, "tauc_gap_ev": 5.078, "bulk_modulus_gpa": 31.67, "shear_modulus_gpa": 20.079, "electronic_dielectric_constant": 2.243, "hse06_gap_between_levels_at_gamma_ev": 4.775, "failures": [], "structure_from_the_learned_potential": {"cubic_cell_side_angstrom": 11.674, "positions_angstrom": {"B": [[0.486, 2.908, 11.268], [3.89, 7.36, 9.907]], "Ge": [[2.808, 7.347, 7.986], [4.372, 10.573, 2.646], [2.044, 8.512, 1.547], [11.277, 10.309, 1.756], [6.445, 4.993, 7.224], [9.41, 4.237, 7.014], [2.48, 5.495, 2.3], [9.41, 2.775, 4.16], [1.586, 4.033, 4.772], [8.706, 11.014, 3.992], [9.326, 9.443, 11.08], [10.277, 11.608, 6.063]], "O": [[10.008, 10.424, 2.857], [0.637, 8.988, 2.413], [8.717, 5.223, 10.594], [5.771, 10.251, 1.711], [5.955, 9.055, 6.654], [10.836, 9.908, 0.117], [7.632, 10.812, 7.509], [2.052, 6.808, 1.159], [8.916, 3.499, 8.536], [5.463, 4.324, 4.243], [8.096, 0.674, 9.589], [10.598, 5.431, 7.527], [7.394, 2.918, 10.617], [2.353, 9.716, 0.33], [0.234, 2.731, 9.925], [7.36, 5.202, 2.765], [10.015, 3.099, 5.834], [5.385, 11.618, 6.524], [8.796, 3.682, 1.297], [3.266, 6.442, 3.552], [3.189, 4.088, 5.459], [3.817, 6.267, 9.039], [7.133, 7.044, 0.052], [5.511, 5.02, 0.085], [1.014, 1.869, 7.518], [1.155, 6.92, 7.677], [4.67, 1.921, 4.885], [9.24, 1.378, 0.201], [9.325, 6.219, 1.348], [0.718, 5.197, 5.696], [10.177, 1.99, 2.725], [0.739, 11.616, 1.355], [3.282, 11.652, 1.881], [9.627, 10.164, 5.372], [2.805, 2.502, 9.35], [9.302, 0.904, 4.844], [1.78, 2.944, 0.046], [8.002, 9.933, 0.436], [9.466, 7.727, 10.875], [4.372, 2.598, 11.522], [6.777, 0.588, 0.215], [5.876, 3.144, 1.947], [7.976, 5.008, 6.37], [1.315, 4.377, 8.165], [6.709, 4.908, 8.94], [9.788, 4.513, 3.561], [9.244, 10.012, 9.449], [9.964, 0.254, 7.743], [5.675, 6.441, 6.702], [5.262, 7.864, 4.463], [7.636, 2.809, 3.961], [4.325, 10.977, 4.3], [3.125, 8.411, 9.399], [3.552, 4.359, 1.614], [5.425, 3.641, 6.786], [11.191, 3.077, 0.502], [0.302, 0.062, 5.763], [1.141, 2.36, 4.9], [2.621, 0.555, 11.12], [5.247, 7.005, 1.869], [3.539, 7.893, 6.498], [3.576, 8.86, 2.639], [7.145, 10.583, 4.82], [1.297, 4.542, 3.115], [4.592, 7.434, 11.064], [2.819, 0.578, 6.084], [7.806, 11.654, 2.576]], "Si": [[4.299, 0.455, 5.458], [8.903, 4.97, 2.292], [6.585, 10.517, 6.333], [9.874, 2.484, 1.212], [1.343, 2.866, 8.728], [2.2, 11.321, 0.706], [2.953, 2.143, 10.921], [8.661, 6.519, 11.552], [4.445, 7.464, 3.165], [7.862, 1.413, 10.993], [4.673, 3.471, 5.36], [5.626, 6.61, 0.33], [1.347, 1.241, 6.071], [0.518, 5.47, 7.274], [7.941, 4.131, 9.684], [7.147, 11.052, 1.249], [4.856, 3.761, 0.862], [5.128, 7.81, 6.1], [8.724, 11.273, 8.584], [6.621, 3.829, 3.228]]}}, "structure_relaxed_by_dft": {"cubic_cell_side_angstrom": 11.622, "positions_angstrom": {"B": [[0.486, 2.918, 11.203], [3.877, 7.344, 9.861]], "Ge": [[2.775, 7.336, 7.943], [4.356, 10.522, 2.64], [2.03, 8.47, 1.527], [11.233, 10.279, 1.767], [6.396, 4.956, 7.195], [9.363, 4.201, 6.991], [2.473, 5.46, 2.27], [9.383, 2.735, 4.162], [1.53, 4.015, 4.725], [8.644, 10.946, 3.983], [9.313, 9.4, 11.033], [10.23, 11.525, 6.038]], "O": [[9.937, 10.359, 2.84], [0.634, 8.946, 2.419], [8.705, 5.19, 10.555], [5.751, 10.169, 1.708], [5.911, 9.024, 6.658], [10.82, 9.887, 0.113], [7.604, 10.78, 7.475], [2.056, 6.768, 1.119], [8.867, 3.458, 8.51], [5.429, 4.325, 4.226], [8.063, 0.677, 9.553], [10.522, 5.417, 7.507], [7.352, 2.908, 10.6], [2.345, 9.684, 0.317], [0.226, 2.747, 9.86], [7.35, 5.19, 2.777], [10.001, 3.057, 5.836], [5.353, 11.592, 6.511], [8.765, 3.656, 1.32], [3.239, 6.408, 3.542], [3.134, 4.065, 5.419], [3.782, 6.244, 8.993], [7.134, 7.015, 0.063], [5.507, 4.993, 0.073], [0.971, 1.88, 7.458], [1.119, 6.927, 7.625], [4.642, 1.915, 4.829], [9.199, 1.35, 0.217], [9.327, 6.188, 1.359], [0.673, 5.192, 5.644], [10.158, 1.953, 2.726], [0.746, 11.591, 1.376], [3.294, 11.62, 1.86], [9.571, 10.079, 5.359], [2.793, 2.504, 9.273], [9.245, 0.884, 4.84], [1.787, 2.963, 0.023], [7.982, 9.881, 0.436], [9.469, 7.686, 10.829], [4.376, 2.58, 11.45], [6.725, 0.574, 0.214], [5.88, 3.118, 1.943], [7.92, 4.94, 6.323], [1.314, 4.387, 8.1], [6.676, 4.892, 8.913], [9.778, 4.474, 3.577], [9.215, 9.96, 9.401], [9.943, 0.255, 7.717], [5.65, 6.417, 6.68], [5.257, 7.846, 4.438], [7.607, 2.796, 3.979], [4.279, 10.907, 4.299], [3.115, 8.404, 9.349], [3.565, 4.315, 1.63], [5.357, 3.618, 6.764], [11.144, 3.067, 0.499], [0.304, 0.024, 5.719], [1.096, 2.336, 4.84], [2.596, 0.566, 11.051], [5.227, 6.952, 1.865], [3.511, 7.863, 6.45], [3.556, 8.814, 2.621], [7.085, 10.525, 4.802], [1.259, 4.519, 3.063], [4.592, 7.413, 11.011], [2.798, 0.598, 6.066], [7.756, 11.615, 2.571]], "Si": [[4.271, 0.461, 5.433], [8.895, 4.948, 2.311], [6.539, 10.479, 6.321], [9.844, 2.459, 1.219], [1.331, 2.876, 8.659], [2.195, 11.287, 0.698], [2.952, 2.145, 10.846], [8.66, 6.485, 11.515], [4.425, 7.423, 3.155], [7.82, 1.402, 10.96], [4.624, 3.46, 5.324], [5.623, 6.582, 0.327], [1.318, 1.233, 6.023], [0.49, 5.477, 7.225], [7.904, 4.109, 9.658], [7.112, 10.991, 1.245], [4.861, 3.732, 0.854], [5.103, 7.782, 6.071], [8.698, 11.23, 8.55], [6.602, 3.817, 3.231]]}}, "run_times": ["melt and quench on the learned potential PET-MAD-S 1.6 (with VASP's single points, to correct its pressure), 6 runs (98 to 103 atoms): 6,234 to 13,692 s each on 4 vCPUs (AMD EPYC).", "r²SCAN+rVV10 relaxation in VASP, 6 runs (98 to 103 atoms): 489 to 1,273 s each on 16 vCPUs (AMD EPYC, Intel Xeon).", "r²SCAN response to a field in VASP, 4 runs (101 to 103 atoms): 1,903 to 2,967 s each on 16 vCPUs (AMD EPYC).", "r²SCAN+rVV10 force constants in VASP, 4 runs (101 to 103 atoms): 1,482 to 2,052 s each on 16 vCPUs (AMD EPYC, Intel Xeon).", "r²SCAN+rVV10 elastic constants in VASP, 6 runs (98 to 103 atoms): 1,487 to 3,022 s each on 16 vCPUs (AMD EPYC, Intel Xeon).", "HSE06 levels in VASP, 4 runs (101 to 103 atoms): 229 to 352 s each on 16 vCPUs (AMD EPYC).", "r²SCAN optical spectrum in VASP, 4 runs (101 to 103 atoms): 828 to 1,166 s each on 16 vCPUs (AMD EPYC).", "r²SCAN response to a field in VASP (again, by damped steps, as the Born charges had missed their sum rule), 2 runs (101 to 103 atoms): 3,317 to 3,344 s each on 16 vCPUs (AMD EPYC)."]}